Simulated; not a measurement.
{"formula": "Ca2BiAlO6", "space_group": "P2_1/c", "property": "elastic stiffness", "method": {"name": "r²SCAN, from the stresses under strains of about 1% with the atoms relaxed, at 0 K", "program": "dft", "known_error": "In our tests of r²SCAN on semiconductors and insulators without moments, the bulk modulus was typically 6% from the measured one (167 crystals), and the shear modulus 4%, mostly too high (57)."}, "notes": ["The constants are the independent ones, in Voigt's notation, with x along a and y in the plane of a and b.", "The first three moduli are a polycrystal's, as Hill's means of Reuss's and Voigt's bounds, and they give the sound speeds and the Debye temperature. The hydrostatic bulk modulus is a single crystal's, in the limit of zero pressure. The minimum conductivity is Cahill's estimate of what vibrations alone would carry in the same solid fully disordered, at high temperature, and isn't the crystal's.", "An elastically stable crystal can still have unstable vibrations.", "The values leave out spin–orbit coupling.", "The remaining notes are on the crystal's structure and ground state.", "The gap in r²SCAN is typically 20 to 30% too narrow, by our tests."], "structure": {"cell": {"a": 5.437, "b": 5.564, "c": 9.443, "beta": 124.83}, "sites": [["Ca", "4e", 0.2639, 0.0507, 0.751], ["Bi", "2a", 0, 0, 0], ["Al", "2d", 0.5, 0, 0.5], ["O", "4e", 0.1679, 0.0305, 0.2618], ["O", "4e", 0.2614, 0.694, 0.048], ["O", "4e", 0.3599, 0.2152, 0.0502]], "relaxed_in": "r²SCAN", "starting_structure": "a calculated one from the Alexandria database"}, "values": {"bulk_modulus_GPa": 160, "shear_modulus_GPa": 87.1, "young_modulus_GPa": 221, "poisson_ratio": 0.27, "elastically_stable": true, "elastic_constants_GPa": {"C11": 265, "C12": 108, "C13": 103, "C22": 279, "C23": 103, "C33": 271, "C44": 108, "C55": 86.0, "C66": 80.1, "C15": 4.5, "C25": 12.0, "C35": -15.5, "C46": 8.8}, "density_g_per_cm3": 5.84, "hydrostatic_bulk_modulus_GPa": 160, "bulk_modulus_bounds_GPa": [160, 160], "shear_modulus_bounds_GPa": [85.9, 88.2], "universal_anisotropy_index": 0.14, "bulk_over_shear_modulus": 1.84, "young_moduli_along_x_y_z_GPa": [205, 216, 210], "linear_compressibilities_along_x_y_z_per_TPa": [2.14, 1.97, 2.13], "longitudinal_sound_speed_km_per_s": 6.88, "transverse_sound_speed_km_per_s": 3.86, "mean_sound_speed_km_per_s": 4.3, "debye_temperature_K": 563, "minimum_lattice_thermal_conductivity_W_per_m_K": 1.6}, "ground_state": {"method": "r²SCAN", "program": "dft", "energy_above_hull_meV_per_atom": 16, "magnetic_order": "none"}, "run_times": {"this_property": ["r²SCAN relaxation in a fixed cell for the elastic constants, 9 runs (20 atoms, 90 k-points): from 7 s (4 steps) to 23 s (5 steps) on 16 vCPUs, summing to 2.4 min."]}}